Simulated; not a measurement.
{"formula": "SrIn2Ge2", "space_group": "P-3m1", "property": "electric field gradients and quadrupole couplings", "method": {"name": "r²SCAN", "program": "dft", "known_error": "In our tests on 74 crystals, 83 quadrupole couplings of various elements lay typically 10% from the measured ones, and within 25% four times in five, though small ones can be far off."}, "notes": ["The gradients are for atoms at rest. Vzz is the tensor's principal value of largest size. A coupling is the size of eQVzz/h, for the isotope's tabulated quadrupole moment Q (Stone, IAEA, INDC(NDS)-0833, 2021).", "Spin–orbit coupling is left out, which can move the gradients at and beside In. In our tests it moved some heavy elements' by next to nothing, and Bi's in Bi₂Se₃ by over half."], "caution": "Some of these results are doubtful; see the notes after them.", "structure": {"cell": {"a": 4.497, "c": 7.634}, "sites": [["Sr", "1a", 0, 0, 0], ["In", "2d", "1/3", "2/3", 0.3637], ["Ge", "2d", "1/3", "2/3", 0.7466]], "relaxed_in": "r²SCAN", "starting_structure": "a calculated one from the Alexandria database"}, "values": {"sites": {"Sr": {"Vzz_1e21_V_per_m2": 0.73, "asymmetry": 0.0, "isotope": "87Sr", "quadrupole_coupling_size_MHz": 5.39, "highest_NQR_line_MHz": 0.898}, "In": {"Vzz_1e21_V_per_m2": 4.08, "asymmetry": 0.0, "Vzz_axis": "along c (towards a neighbouring Ge)", "isotope": "115In", "quadrupole_coupling_size_MHz": 76.1, "highest_NQR_line_MHz": 12.7}, "Ge": {"Vzz_1e21_V_per_m2": -1.0, "asymmetry": 0.0, "isotope": "73Ge", "quadrupole_coupling_size_MHz": 4.75, "highest_NQR_line_MHz": 0.792}}}, "ground_state": {"method": "r²SCAN", "program": "dft", "energy_above_hull_meV_per_atom": 0, "magnetic_order": "none"}, "notes_on_the_results": {"notes": ["By Löwdin's projections, In's p orbital along the axis of Vzz holds 0.59 electrons, and the two across it 0.60 each on average. These counts move charge from anions to cations, so they compare only between sites with like neighbours, and to about 0.03 electron. In our tests an imbalance of under 0.2 electron followed the gradient poorly.", "At Sr and Ge, a coarser mesh of k-points may change the gradient by up to a quarter, or by 0.04 × 10²¹ V/m² where it is small."]}, "run_times": {"this_property": ["r²SCAN single point with electric field gradients (5 atoms, 3,564 k-points): 10 s on 16 vCPUs (AMD EPYC).", "r²SCAN single point with electric field gradients (5 atoms, 1,728 k-points): 15 s on 4 vCPUs (AMD EPYC).", "r²SCAN single point (5 atoms, 847 k-points): 14 s on 4 vCPUs (AMD EPYC).", "Together these used 4.6 vCPU-minutes."]}}